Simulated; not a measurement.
{"property": "capture of carriers at a defect's level", "host": "monoclinic HfO₂", "formula": "HfO2", "space_group": "P2_1/c", "defect": "S on a site of O next to an interstitial H", "symbol": "S_O–H_i", "level": "(0/-1)", "lies_on": "site 2 of O's 2 kinds (3 Hf at a mean 2.08 Å in the crystal)", "series": ["Capture at the levels of S_O–H_i in monoclinic HfO₂", "Capture at the (0/-1) level of S_O in monoclinic HfO₂, alone and with a neighbouring defect", "Capture at the (0/-1) level of H_i in monoclinic HfO₂, alone and with a neighbouring defect"], "method": "Every value is calculated by DFT, and not measured, in our plane-wave PAW DFT code. Each is under its method's name: the screened hybrid HSE06; DD-r²SCAN, which is r²SCAN with a share of 1/ε∞ = 0.22 of unscreened exact exchange; the middle-range hybrid HISS; or plain r²SCAN, whose gap is too narrow. The cell has 144 sites, on r²SCAN's lattice, with one mean-value k-point and smooth cutoffs centred on 510 eV (HSE06 and HISS) and 540 eV (DD-r²SCAN and r²SCAN). Each charge's start came from a search of many sites, shapes and spins in r²SCAN and HSE06, on an earlier build. HSE06 relaxed those starts. To find two states that a downhill path joins, one charge's structure is then given the other charge and relaxed. Each method relaxed both states at those spins, and followed each along the line through the minima, with closed shells kept unpolarised. Lower electronic states were searched for at both minima's structures, and not at the other points. The points take a looser SCF tolerance than the default, which moved a test's energy by under 0.2 meV. Where the carrier leaves its orbital on the defect, the difference of the two curves is extended as a straight line. Levels have Kumagai and Oba's correction (Phys. Rev. B 89, 195205), and count from that method's own band edges. The ions beyond the cell are added, as a second vibration that a point charge displaces, to the relaxation energies, Huang–Rhys factors, light, barriers and cross-sections. Cross-sections follow Alkauskas, Yan and Van de Walle (Phys. Rev. B 90, 075202), on each method's anharmonic curves. All take HSE06's electron–phonon coupling with the bands within 26 meV of the edge, uncorrected for the cell's charge, and a point charge's Sommerfeld factor at HSE06's harmonic mean mass. That analysis is by our own code. There is no spin–orbit coupling, dispersion term, vibrational entropy or narrowing of the gap by vibrations.", "lab_check": {"result": "This kind missed most of the marks that were set before it was compared with measurements. Only its levels passed. The figures are HSE06's, mostly for Si, Ge and GaN, and no gate oxide or silicon nitride was checked.", "levels": "Passed in HSE06 and DD-r²SCAN, and missed in the other two. 55 of 57 were found, and missed by 0.13 eV on average (10% of the gap), and by up to 0.67. DD-r²SCAN's missed by 0.13, HISS's by 0.18 and r²SCAN's by 0.28. Differences within a host missed by 0.14 eV, which is 90% of their mean size, though those over 0.2 eV had the right sign in 93% of pairs. The only three in oxides (Ga₂O₃ and ZnO) were all about 0.4 eV too shallow (34 to 71% of their depth). HSE06's gaps of GaN and AlN are 8% too narrow, and the other hybrids' 5 to 16% too wide. Oxides' gaps may be further off.", "relaxation_energies": "Missed. 20 were too large by 0.17 eV on average (53% of the measured mean), as an offset and not a factor, and the other hybrids' were larger still. In GaN about 0.07 eV of that comes from how the measured ones are defined. Changes within a host were good to 28%, and those over 0.1 eV had the right sign in 96% of pairs. Ten phonon energies were 37% too low, largely as they leave out the ions beyond the cell.", "light": "Missed. All 16 energies were too low, by 0.45 eV on average (17%; DD-r²SCAN's missed by 12% and HISS's by 11%) and by up to 1.3 in ZnO, though changes over 0.2 eV within a host all had the right sign. Ten widths in GaN were within 11% on average, but their order was unreliable.", "cross_sections": "Missed badly. 30 of 44 got a value. The 16 that release under three times their relaxation energy were off by a median factor of 10, and by up to 10⁵. The other 14 were off by a median factor of about 6,000, and by up to 10¹⁰ or more, nearly all too low, as were all 7 at attractive centres.", "barriers": "Missed. The cross-sections' own had a value for only 11, which missed by 0.02 eV on average, or as much as their size. Of the 16 classical barriers on the curves, 8 were under 0.1 eV, and the rest were 0.12 to 2.3 eV. So a high barrier or a small cross-section here doesn't show that the real capture is slow."}, "known_error": "A random sample, of 69 levels of 25 defects, was repeated in HSE06 in a cell about twice as large, at one k-point. In gaps over 2 eV the levels moved by 0.3% of the gap on average, the relaxation energies by 1.5% of their mean and the barriers by 5% of theirs. In narrower gaps those were 1.3%, 7% and 27%, the last mostly in a few cases. Cross-sections typically moved under twofold, but at worst by over 10⁵ (in Ge). By the later, fuller set of those repeats, about one in nine distances between the minima, and one in seven Huang–Rhys factors, moved by 10% or more. Searching 26 crossings in all coordinates changed their barriers by about 20% of their mean, and lowered 5 by over 0.1 eV. In a small cell, VASP's HSE06 repeated 172 sums of the two relaxation energies to 0.3% of their mean in the wider gaps, and to 0.5% in the narrower. In one more it ended in another electronic state, and was 55% higher. A barrier that rests on an extended curve is rough. Searching 61 defects again, with three times the random moves, found a lower state at 7 of their 183 stable charges (4%).", "definitions": "Q is the mass-weighted distance along the straight line from the higher charge's minimum (x = 0) to the lower's (x = 1). A charge's relaxation energy is its energy at the other's structure above its own minimum. Its phonon energy is from the cell's curvature along Q about that minimum, and its Huang–Rhys factor counts the phonons in its relaxation. A barrier on the curves is the least classical energy at which the two states meet, with the carrier at its band's edge. Tunnelling or a crossing off the line can make a real activation energy far lower, and a repulsive centre's field adds to it. Marcus's is (released − λ)²/4λ, for the mean relaxation energy λ, where the two are within twofold. A capture is inverted if it releases more than the final charge's relaxation energy. Light's energies are vertical ones, between the level and that band's edge. They're given where they lie in the gap and both charges keep the carrier on the defect, and don't show that it glows. A width is at half height, for a Gaussian. It takes one vibration along the line for all those in the cell, and so is narrower than they would give wherever soft and stiff ones both take part. A cross-section is for direct capture by many phonons alone, into one final structure, and is the coefficient over √(3kT/m), with the density-of-states mass. It leaves out capture through excited or hydrogen-like states, other vibrations, Auger capture and light, so a real one can be far larger. The carrier is taken to be in its band, though many oxides trap holes by themselves. A host's atom between the sites, with an empty site beside it, has sometimes just swung aside by about 1 Å, with its bonds whole. A small v is a vacancy.", "notes_with_values_in_HSE06_unless_they_name_another_method": ["In this host HSE06 traps a hole with no defect, about 0.11 eV from its band's edge. So a defect binds one only by as much as its level is deeper than that.", "Some of these results are doubtful; see the notes after them."], "band_gap_eV": {"HSE06": 5.72, "DD-r²SCAN": 6.58, "HISS": 6.58, "r²SCAN": 4.59}, "level_above_valence_band_eV": {"HSE06": 2.77, "DD-r²SCAN": 3.25, "HISS": 3.35, "r²SCAN": 2.06}, "distance_between_the_minima_u½Å": {"HSE06": 4.18, "DD-r²SCAN": 4.29, "HISS": 4.34, "r²SCAN": 4.15}, "longest_move_of_an_atom_Å": {"HSE06": 0.58, "DD-r²SCAN": 0.56, "HISS": 0.57, "r²SCAN": 0.55}, "part_of_each_relaxation_energy_from_ions_beyond_the_cell_eV": 0.28, "states": [{"charge": 0, "net_spin_μB": 1, "structure_in_HSE06": "One S lies 0.76 Å from a 3-fold site of O, with 1 H at 1.85 Å, 3 Hf at 2.39 to 2.58 Å and 8 O at 2.60 to 3.01 Å. One H lies between the sites, with 1 S at 1.85 Å, 2 Hf at 1.98 to 2.36 Å and 2 O at 2.20 to 2.31 Å. Those two atoms are 1.85 Å apart. Only an atom's twelve nearest neighbours are counted, and others may be as near as the last.", "relaxation_energy_eV": {"HSE06": 1.49, "DD-r²SCAN": 1.57, "HISS": 1.67, "r²SCAN": 1.33}, "phonon_energy_meV": {"HSE06": 26, "DD-r²SCAN": 26, "HISS": 26, "r²SCAN": 24}, "Huang_Rhys_factor": {"HSE06": 50.0, "DD-r²SCAN": 53.0, "HISS": 56.0, "r²SCAN": 46.0}}, {"charge": -1, "net_spin_μB": 0, "structure_in_HSE06": "One S lies 0.99 Å from a 3-fold site of O, with 4 Hf at 2.38 to 2.77 Å, 1 H at 2.47 Å and 7 O at 2.62 to 2.91 Å. One H lies between the sites, with 2 Hf at 1.92 to 2.05 Å and 2 O at 2.17 to 2.28 Å. Those two atoms are 2.47 Å apart. Only an atom's twelve nearest neighbours are counted, and others may be as near as the last.", "relaxation_energy_eV": {"HSE06": 1.94, "DD-r²SCAN": 1.96, "HISS": 2.1, "r²SCAN": 1.78}, "phonon_energy_meV": {"HSE06": 29, "DD-r²SCAN": 29, "HISS": 29, "r²SCAN": 28}, "Huang_Rhys_factor": {"HSE06": 61.0, "DD-r²SCAN": 62.0, "HISS": 65.0, "r²SCAN": 56.0}}], "electron_capture": {"reaction": "S_O–H_i(0) + e⁻ → S_O–H_i(-1)", "centre": "neutral", "energy_released_eV": {"HSE06": 2.95, "DD-r²SCAN": 3.33, "HISS": 3.23, "r²SCAN": 2.52}, "barrier_rests_on_an_extended_curve_in": "DD-r²SCAN", "barrier_on_the_curves_eV": {"r²SCAN": 0.09}, "Marcus's_barrier_eV": {"HSE06": 0.22, "DD-r²SCAN": 0.35, "HISS": 0.24, "r²SCAN": 0.15}, "emitted_light_eV": {"HSE06": 1.01, "DD-r²SCAN": 1.37, "HISS": 1.13, "r²SCAN": 0.75}, "its_width_at_0_K_eV": {"HSE06": 0.61, "DD-r²SCAN": 0.61, "HISS": 0.63, "r²SCAN": 0.58}, "absorbed_light_that_frees_the_carrier_eV": {"HSE06": 4.44, "DD-r²SCAN": 4.9, "HISS": 4.9, "r²SCAN": 3.86}, "doubts_on_the_cross_section": "With the coupling at S_O–H_i(0) instead, HSE06 gives 1.5e-18 cm².", "direct_multiphonon_cross_section_at_300_K_cm²": {"HSE06": 4.1e-16, "DD-r²SCAN": 1.1e-17, "HISS": 1.9e-16, "r²SCAN": 2e-15}, "its_range_among_the_hybrids_in_decades": 1.6, "in_HSE06": {"coupling_eV_per_u½Å": 0.024, "coupling_taken_at": "S_O–H_i(-1)", "Sommerfeld_factor_at_300_K": 1.0, "coefficient_at_300_K_cm³_per_s": 3.8e-09, "cross_section_cm²": {"150 K": 1.4e-16, "450 K": 8.6e-16}, "its_activation_energy_near_300_K_eV": 0.05}}, "hole_capture": {"reaction": "S_O–H_i(-1) + h⁺ → S_O–H_i(0)", "centre": "attractive", "energy_released_eV": {"HSE06": 2.77, "DD-r²SCAN": 3.25, "HISS": 3.35, "r²SCAN": 2.06}, "barrier_rests_on_an_extended_curve_in": "HSE06, DD-r²SCAN and HISS", "Marcus's_barrier_eV": {"HSE06": 0.16, "DD-r²SCAN": 0.31, "HISS": 0.28, "r²SCAN": 0.04}, "emitted_light_eV": {"HSE06": 1.28, "DD-r²SCAN": 1.68, "HISS": 1.68, "r²SCAN": 0.73}, "its_width_at_0_K_eV": {"HSE06": 0.49, "DD-r²SCAN": 0.5, "HISS": 0.51, "r²SCAN": 0.46}, "absorbed_light_that_frees_the_carrier_eV": {"HSE06": 4.71, "DD-r²SCAN": 5.21, "HISS": 5.44, "r²SCAN": 3.84}, "doubts_on_the_cross_section": "An attractive centre often captures much faster through its hydrogen-like states.", "direct_multiphonon_cross_section_at_300_K_cm²": {"HSE06": 2.8e-20, "DD-r²SCAN": 1.4e-22, "HISS": 2.5e-22, "r²SCAN": 7.5e-18}, "its_range_among_the_hybrids_in_decades": 2.3, "in_HSE06": {"coupling_eV_per_u½Å": 0.0008, "coupling_taken_at": "S_O–H_i(0)", "Sommerfeld_factor_at_300_K": 15.0, "coefficient_at_300_K_cm³_per_s": 1.9e-13, "cross_section_cm²": {"150 K": 7.9e-21, "450 K": 1.1e-19}, "its_activation_energy_near_300_K_eV": 0.08}}, "agreement_between_methods": {"the_level_lies": {"in the gap's lower half": "HSE06, DD-r²SCAN and r²SCAN", "in the gap's upper half": "HISS"}, "the_lower_barrier_on_the_curves_is": {"the electron's": "HSE06, DD-r²SCAN, HISS and r²SCAN"}, "the_electron's_capture_is": {"inverted": "HSE06, DD-r²SCAN, HISS and r²SCAN"}, "the_hole's_capture_is": {"inverted": "HSE06, DD-r²SCAN, HISS and r²SCAN"}, "range_of_λ_among_the_hybrids_as_percent_of_its_mean": 9}, "atoms_in_HSE06": {"orbital_that_takes_the_carrier": "By Löwdin's projections at x = 0.4 and one k-point, which can make like atoms differ, it has 28% on S1 (mostly p), 27% on H1 (mostly s) and 16% on Hf1 (mostly d), and 1% on the half of the atoms that is furthest from the defect.", "bonds_and_near_distances_that_change_most_Å_from_0_to_-1": ["S1–H1 1.85 → 2.47", "Hf2–H1 2.360 → 2.049", "Hf4–S1 3.022 → 2.774", "Hf6–S1 3.384 → 3.231", "O9–Hf2 2.085 → 2.227", "Hf5–O3 2.213 → 2.136", "Hf1–O8 2.098 → 2.174"], "columns": "atom | place at x = 0, in Å from the defect's middle | move to x = 1, in Å | moments at x = 0 and 1, in μB | Bader charges likewise", "nearest_atoms": ["S1 | -0.13 -0.73 0.55 | -0.07 -0.12 0.18 | 0.29 0.00 | -0.93 -1.16", "H1 | 0.13 0.73 -0.55 | -0.34 0.22 -0.41 | 0.23 0.00 | -0.20 -0.54", "Hf1 | -1.17 1.41 0.77 | 0.05 -0.06 -0.10 | 0.18 0.00 | 2.60 2.58", "O1 | 0.61 0.46 -2.69 | 0.12 -0.10 -0.14 | 0.04 0.00 | -1.35 -1.35", "O2 | 0.64 2.33 1.03 | 0.04 -0.06 -0.05 | 0.02 0.00 | -1.35 -1.36", "Hf2 | -0.62 -1.01 -1.96 | 0.03 0.14 0.12 | 0.02 0.00 | 2.71 2.67", "Hf3 | 2.12 -1.51 0.27 | -0.04 0.01 0.02 | 0.01 0.00 | 2.67 2.67", "O3 | -2.21 0.17 -0.98 | -0.14 -0.04 0.03 | 0.02 0.00 | -1.40 -1.40", "O4 | 0.87 -3.11 0.88 | 0.07 -0.10 -0.01 | 0.03 0.00 | -1.35 -1.35", "O5 | -0.46 0.79 2.81 | -0.01 0.03 0.03 | 0.00 0.00 | -1.36 -1.35", "O6 | -1.76 2.74 -0.72 | -0.03 0.01 -0.02 | 0.01 0.00 | -1.40 -1.40", "O7 | 1.10 3.10 -1.62 | 0.02 0.01 -0.02 | 0.01 0.00 | -1.36 -1.36", "Hf4 | -1.45 -0.92 3.26 | 0.02 -0.01 -0.04 | 0.03 0.00 | 2.76 2.74", "Hf5 | -3.23 -1.37 0.24 | -0.02 -0.01 0.02 | 0.00 0.00 | 2.78 2.77", "Hf6 | -1.00 -4.00 0.67 | 0.01 0.01 0.00 | 0.01 0.00 | 2.77 2.77", "O8 | -2.20 2.84 1.92 | 0.02 -0.02 -0.04 | 0.00 0.00 | -1.40 -1.40", "O9 | -1.25 -2.44 -3.34 | -0.01 0.05 0.02 | 0.00 0.00 | -1.40 -1.41"]}, "curves_in_HSE06": {"columns": "x | Q in u½Å | the cell's energy in eV above its own minimum, of S_O–H_i(0) | of S_O–H_i(-1). Brackets mark a point that the curve leaves out, as one charge's electrons are changing their state there or before it, and a dash one that wasn't obtained.", "points": ["-1.36 | -5.68 | (2.353) | –", "-0.99 | -4.12 | 1.393 | (4.516)", "-0.64 | -2.69 | 0.598 | (3.790)", "-0.32 | -1.33 | 0.147 | 2.726", "0.00 | 0.00 | 0.000 | 1.657", "0.20 | 0.84 | 0.055 | 1.082", "0.40 | 1.67 | 0.216 | 0.617", "0.60 | 2.51 | 0.469 | 0.277", "0.80 | 3.34 | 0.804 | 0.070", "1.00 | 4.18 | 1.207 | 0.000", "1.28 | 5.36 | (1.818) | 0.142", "1.58 | 6.61 | – | 0.603", "1.89 | 7.88 | – | 1.405", "2.20 | 9.18 | – | 2.608"]}, "host_crystal": {"primitive_cell_Å": ["5.1136 0.0000 -0.0068", "0.0000 5.1816 0.0000", "-0.8647 0.0000 5.2237"], "supercell_matrix": [[-1, 2, -1], [1, 2, 1], [2, -1, -1]], "nearest_image_Å": 12.4, "means_over_directions_in_r²SCAN": {"optical_permittivity": 4.55, "static_permittivity": 17.6, "mean_longitudinal_optical_phonon_meV": 83}, "masses_of_one_band_and_valley_in_HSE06": {"electron": {"density_of_states": 1.6, "harmonic_mean": 1.3}, "hole": {"density_of_states": 3.1, "harmonic_mean": 2.7}}}, "notes_on_the_results": {"notes_with_values_in_HSE06_unless_they_name_another_method": ["S_O–H_i(0) is never the lowest charge (a negative U), by at least 1.30 eV: +1 and -1 are equal at 4.07 eV from the valence band's edge."]}, "run_times": ["HSE06 relaxation and search for lower electronic states in our DFT code, 3 runs (145 atoms): 30 to 38 s each on one H100.", "HSE06 in our DFT code: both charges' relaxations, the points of both curves, and the searches for lower electronic states (145 atoms): 239 s on one H100.", "HSE06 relaxation of the perfect supercell, and band edges in the primitive cell, in our DFT code (144 atoms): 19 s on one H200.", "HSE06 electron–phonon couplings with the band edges in our DFT code (145 atoms): 189 s on one H100.", "DD-r²SCAN in our DFT code: both charges' relaxations, the points of both curves, and the searches for lower electronic states (145 atoms): 355 s on one H100.", "DD-r²SCAN relaxation of the perfect supercell, and band edges in the primitive cell, in our DFT code (144 atoms): 17 s on one H200.", "HISS in our DFT code: both charges' relaxations, the points of both curves, and the searches for lower electronic states (145 atoms): 284 s on one H100.", "HISS relaxation of the perfect supercell, and band edges in the primitive cell, in our DFT code (144 atoms): 49 s on one H200.", "r²SCAN in our DFT code: both charges' relaxations, the points of both curves, and the searches for lower electronic states (145 atoms): 1,343 s on 32 vCPUs (AMD EPYC 9755).", "r²SCAN relaxation of the perfect supercell, and band edges in the primitive cell, in our DFT code (144 atoms): 20 s on 32 vCPUs (AMD EPYC)."]}